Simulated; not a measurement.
{"formula": "Zn2TeSe", "space_group": "P3m1", "property": "point defect", "of": {"defect": "F on Te's site"}, "method": {"name": "r²SCAN+rVV10 supercell at one k-point, searched from several starting structures in PBEsol, corrected for its size, and set against HSE06's band edges", "program": "VASP 6.6.1, with our DFT code for the band edges and the permittivity, and pydefect 0.10.1 for the correction"}, "notes": ["Charges from +1 to −3 were calculated, in a supercell of 48 atoms whose images lie 10.7 Å apart. There, at one mean-value k-point, away from Γ, VASP relaxed 19 defect structures with PBEsol, and then, with r²SCAN+rVV10, the best at each charge that the defect held. A relaxation stops, often at its first step in the second functional, once it is predicted to gain under 4 meV more in the first or 8 meV in the second, and that gain is counted. One that runs out of steps may have up to 50 meV left. The size correction (after Kumagai and Oba) uses a static permittivity of 9.7 to 10.1 by axis.", "F₂ is taken as no richer than at 1000 K and 1 bar, and all else is at 0 K.", "Only the nearest neighbours are listed, so longer bonds may be left out.", "The remaining notes are on the crystal's structure and ground state.", "Without spin–orbit coupling, a narrow gap in r²SCAN+rVV10 of a compound of Sb, Te, Hg or Tl can be too wide as well as too narrow.", "With spin–orbit coupling a gap in r²SCAN+rVV10 is usually too narrow, so it needn't be nearer the real one than the gap without."], "caution": "Some of these results are doubtful; see the notes after them.", "values": {"host_band_gap_eV": 1.5, "stable_charges": [1, -1], "transition_levels": [{"charges": "+1/-1", "above_valence_band_eV": 1.19, "below_conduction_band_eV": 0.31}], "formation_energy_with_fermi_level_at_valence_band_top_eV": {"+1": 0.36, "-1": 2.73, "-2": 5.09}, "formation_energy_with_fermi_level_in_mid_gap_eV": 1.11, "growth_for_these_energies": {"favours_the_defect": "most", "chemical_potentials_from_elements_at_0_K_eV": {"F": -3.93, "Te": -1.07}, "in_equilibrium_with": ["the phases into which the crystal would decompose, in its place", "elemental Zn", "solid ZnTe from the Materials Project", "solid ZnF₂ from the Materials Project"]}}, "structure": {"cell": {"a": 4.139, "c": 6.809}, "sites": [["Zn", "1a", 0, 0, 0], ["Zn", "1b", "1/3", "2/3", 0.4679], ["Te", "1a", 0, 0, 0.613], ["Se", "1b", "1/3", "2/3", 0.1092]], "relaxed_in": "r²SCAN+rVV10", "starting_structure": "a calculated one from the Alexandria database"}, "ground_state": {"method": "r²SCAN+rVV10", "program": "our DFT code", "energy_above_hull_meV_per_atom": 36, "magnetic_order": "none"}, "notes_on_the_results": {"notes": ["Aligned by the mean electrostatic potential, HSE06's valence-band top lies 0.26 eV below r²SCAN+rVV10's, and its conduction-band bottom 0.25 eV above r²SCAN+rVV10's, whose gap is 0.99 eV with the supercell's settings. These values leave out spin–orbit coupling, which narrows the ground state's gap by 0.26 eV. Unless it is said below, a deep level stays put while those edges move, so its depth changes by that edge's shift.", "The level (+1/−1) takes more than one electron at once (negative U), and there the charge 0 lies 0.29 eV higher by a hydrogen-like estimate.", "At a charge of +1, it has 3 Zn at 2.15 to 2.18 Å, where Te had 4 Zn at 2.59 to 2.63 Å (of which 1 Zn is now 4.07 Å away), and lies 0.8 Å off the site. At a charge of −1, it has 3 Zn at 1.94 to 2.34 Å, where Te had 4 Zn at 2.59 to 2.63 Å (of which 1 Zn is now 3.04 Å away), and lies 1.2 Å off the site, and 3 Zn atoms have moved 0.8 to 0.9 Å towards the defect's site.", "These energies put the crystal 36 meV per atom above its competing phases of other formulas, so it is taken as level with them, which narrows the chemical potentials' range or fixes them.", "With the Fermi level at the valence-band top, the formation energy is 7.90 eV at a charge of −3. By these runs that charge is never stable, and in a larger cell the defect may not keep it.", "The remaining notes are on the crystal's structure and ground state.", "Another structure of this formula, one from Alexandria in space group I-42d, lies 22 meV per atom below the crystal."], "on_the_method": {"known_error": "Twenty donors' levels were 0.15 eV from measured ones on average, but the seven deeper than 0.1 eV were 0.4 off and the worst 1.4; formation energies were 0.5 eV off for Schottky and Frenkel pairs, nearly all in halides, and a like calculation of neutral oxygen vacancies was 0.8 eV off."}}, "run_times": {"this_property": ["Our DFT code, r²SCAN single point, 2 runs (4 atoms): 5 s (144 k-points) and 7 s (450 k-points) on 4 vCPUs (AMD EPYC).", "Our DFT code, r²SCAN single point with band energies, 2 runs (4 atoms, 144 k-points): 5 s (bands at 4 k-points) and 9 s (bands at 82 k-points) on 4 vCPUs (AMD EPYC).", "Our DFT code, HSE06 single point (4 atoms, 196 k-points): 19 s on 16 vCPUs (AMD EPYC).", "Our DFT code, r²SCAN single point with band energies (4 atoms, 240 k-points, bands at 4 k-points): 5 s on 4 vCPUs (AMD EPYC).", "Our DFT code, r²SCAN DFPT Γ-point phonons, permittivity and Born charges with their ground state (4 atoms, 288 k-points, 972-point k-mesh for the density and further k-points of its own for the field's response): 25 s on 16 vCPUs (AMD EPYC).", "pydefect, finite-size charge corrections, 21 runs: 2 to 3 s each on 4 vCPUs (AMD EPYC), summing to 46 s.", "Its runs, timed or not, include those on the perfect crystal, and any on an element, but not those behind its hull of competing phases."]}}